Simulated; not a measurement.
{"formula": "Ca2SiS4", "space_group": "P2_1/m", "property": "spin–orbit splittings at the band edges", "method": {"name": "r²SCAN with spin–orbit coupling", "program": "dft", "known_error": "In our tests on 11 semiconductors with no atom heavier than tellurium, r²SCAN's split-off energies were typically 5% under the measured ones (in Carrier and Wei, arXiv:cond-mat/0403409), while its gaps are usually too narrow, and its spin splittings have had only one test against measurement (Sakano et al., arXiv:1205.3005)."}, "notes": ["The bands, and so the gap, were made self-consistent with spin–orbit coupling, with no atom moved.", "The crystal has an inversion, which with time reversal keeps every level twofold, so no band's spins are split.", "Coordinates of k are in the reciprocal axes of the conventional cell.", "The remaining notes are on the crystal's structure and ground state.", "The gap in r²SCAN is typically 20 to 30% too narrow, by our tests."], "caution": "The crystal's structure or ground state is in some doubt; see the notes after the results.", "values": {"r²SCAN_gap_without_the_coupling_eV": 2.89, "r²SCAN_gap_with_the_coupling_eV": 2.89, "valence_top_at": "Γ", "conduction_bottom_at": "zone-boundary point k = (0.5, 0, 0)", "valence_spin_splitting_meV": 0, "valence_spin_splitting_coefficient_α_eV_Å": 0, "conduction_spin_splitting_meV": 0, "conduction_spin_splitting_coefficient_α_eV_Å": 0}, "structure": {"cell": {"a": 6.439, "b": 6.598, "c": 7.707, "beta": 107.58}, "sites": [["Ca", "2e", 0.2193, 0.25, 0.0523], ["Ca", "2e", 0.2545, 0.25, 0.5642], ["Si", "2e", 0.7631, 0.25, 0.1949], ["S", "2e", 0.5711, 0.25, 0.3737], ["S", "2e", 0.5851, 0.25, 0.917], ["S", "4f", 0.0145, 0.5029, 0.7451]], "relaxed_in": "r²SCAN", "starting_structure": "a calculated one from the Alexandria database"}, "ground_state": {"method": "r²SCAN", "program": "dft", "energy_above_hull_meV_per_atom": 49, "magnetic_order": "none"}, "notes_on_the_results": {"notes": ["Without the coupling, neither edge is a threefold level that lies clear of the other bands, so no split-off energy is given.", "The remaining notes are on the crystal's structure and ground state.", "The crystal lies 49 meV per atom above another structure of this formula, one from the Materials Project in space group Pnma."]}, "run_times": {"this_property": ["r²SCAN+SOC single point with band energies (14 atoms, 30 k-points, with a search for the band edges over many further k-points): 17 s on 16 vCPUs (Intel Xeon)."]}}